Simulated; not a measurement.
{"formula": "K6U2Mo4O21", "space_group": "P-1", "property": "band gap", "method": {"name": "HSE06, without phonons or spin–orbit coupling, but for the values that name the coupling", "program": "dft"}, "notes": ["The change that spin–orbit coupling makes to the gap is from HSE06 made self-consistent with it.", "HSE06's band edges weren't searched for again with the coupling, so its gap with that may really be narrower.", "Coordinates of k are in the reciprocal axes of the conventional cell."], "caution": "The crystal's structure or ground state is in some doubt; see the notes after the results.", "values": {"band_gap_eV": 4.19, "gap_type": "direct", "valence_top_at": "zone-boundary point k = (0, 0.5, 0.5)", "conduction_bottom_at": "zone-boundary point k = (0, 0.5, 0.5)", "least_direct_gap_eV": 4.19, "band_gap_with_spin_orbit_eV": 3.8, "gap_type_with_spin_orbit": "indirect, but nearly direct", "least_direct_gap_with_spin_orbit_eV": 3.81}, "structure": {"cell": {"a": 7.912, "b": 7.824, "c": 10.382, "alpha": 84.42, "beta": 72.15, "gamma": 80.91}, "sites": [["K", "2i", 0.163, 0.7949, 0.4744], ["K", "2i", 0.2747, 0.0954, 0.1626], ["K", "2i", 0.3938, 0.4315, 0.7757], ["U", "2i", 0.2189, 0.9835, 0.8155], ["Mo", "2i", 0.1501, 0.6502, 0.11], ["Mo", "2i", 0.3641, 0.2438, 0.4694], ["O", "1a", 0, 0, 0], ["O", "2i", 0.0736, 0.9391, 0.7203], ["O", "2i", 0.0868, 0.2815, 0.818], ["O", "2i", 0.1966, 0.1508, 0.4345], ["O", "2i", 0.1956, 0.4271, 0.1271], ["O", "2i", 0.2317, 0.7048, 0.9316], ["O", "2i", 0.2697, 0.7401, 0.1979], ["O", "2i", 0.2994, 0.4645, 0.4937], ["O", "2i", 0.3747, 0.0384, 0.8975], ["O", "2i", 0.4102, 0.141, 0.6195], ["O", "2i", 0.4375, 0.7763, 0.6722]], "relaxed_in": "r²SCAN", "starting_structure": "a measured one from the Crystallography Open Database"}, "ground_state": {"method": "r²SCAN", "program": "dft", "energy_above_hull_meV_per_atom": 0, "band_gap_eV": 2.56, "band_gap_with_spin_orbit_eV": 2.16, "magnetic_order": "none"}, "notes_on_the_results": {"notes": ["A uranyl group also absorbs light from about 2.5 eV (Skrodzki et al., 2018, Sci. Rep. 8, 11629), by an excitation within the group, which a band gap leaves out.", "The remaining notes are on the crystal's structure and ground state.", "The ground state's band edges weren't searched for again with spin–orbit coupling, so its gap with that may be too wide."]}, "run_times": {"this_property": ["HSE06 single point with band energies (33 atoms, 18 k-points, bands at 7 k-points): 5.7 min on 32 vCPUs (AMD EPYC).", "HSE06 single point with band energies (33 atoms, 8 k-points, bands at 2 k-points): 3.9 min on 16 vCPUs (AMD EPYC).", "HSE06+SOC single point with band energies (33 atoms, 8 k-points, bands at 2 k-points): 40 min on 32 vCPUs (AMD EPYC).", "Together these used 25 vCPU-hours."]}}